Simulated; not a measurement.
{"formula": "Ni3PtGa4", "space_group": "R3", "property": "relaxed structure and formation energy", "method": {"name": "r²SCAN", "program": "dft", "known_error": "On alloys and other crystals with few anions or none in our tests, it missed measured formation enthalpies by 0.05 eV per atom and volumes by 1.5% on average. Its competing phases and elements may have used any of our builds. Put on one zero, their energies agreed within 0.13 meV per atom in nine of ten, but about one magnetic run in fifty ended in another state."}, "notes": ["A learned potential took the relaxation's first steps, and DFT finished it. No distortion of lower symmetry was looked for, except any that an order of spins or orbitals brings, so the crystal may be unstable against one.", "The values with spin–orbit coupling rest on a further run, with no atom moved. All the others leave it out.", "The hull is built from a list of measured and predicted phases of these elements, in the same method. Most of those were relaxed by a learned potential and then loosely by DFT, which in a few left the potential's cell as it was.", "In our tests the cohesive energies of 22 transition metals missed by 0.4 eV per atom on average, and a compound carries its elements' errors in proportion.", "The states at the Fermi level are averaged over about 0.1 eV.", "A label such as Ga1 counts that element's sites, in the structure's order.", "The formation energy is relative to ferromagnetic fcc Ni, fcc Pt and α-Ga.", "Our list of phases has no other structure of this formula, so none was compared.", "The relaxed crystal is itself among the listed phases, one from the Materials Project."], "structure": {"cell": {"a": 6.636, "c": 8.178}, "sites": [["Ni", "9b", 0.0235, 0.7622, 0], ["Pt", "3a", 0, 0, 0.5195], ["Ga", "3a", 0, 0, 0.2138], ["Ga", "9b", 0.1039, 0.4044, 0.4398]], "relaxed_in": "r²SCAN", "before_relaxation": {"source": "a calculated one from the Materials Project", "space_group": "R3", "cell": {"a": 6.695, "c": 8.265}, "sites": [["Ni", "9b", 0.0217, 0.7632, 0], ["Pt", "3a", 0, 0, 0.5192], ["Ga", "3a", 0, 0, 0.2145], ["Ga", "9b", 0.1051, 0.4033, 0.4389]]}}, "values": {"formation_energy_eV_per_atom": -0.462, "energy_above_hull_meV_per_atom": 16, "cohesive_energy_eV_per_atom": 4.34, "band_gap_eV": 0.0, "states_at_fermi_level_per_eV_per_atom": 0.29, "unenhanced_sommerfeld_coefficient_mJ_per_K2_per_mol_of_atoms": 0.69, "density_g_per_cm3": 10.38, "volume_Å3_per_atom": 13.0, "magnetic_order": "none", "formation_energy_with_spin_orbit_eV_per_atom": -0.456, "band_gap_with_spin_orbit_eV": 0.0, "states_at_fermi_level_with_spin_orbit_per_eV_per_atom": 0.29, "dimensions_of_bonding": 3, "is_polar": true, "nearest_neighbours_Å": {"Ni–Ga": 2.4, "Pt–Ga": 2.5}, "neighbours": {"Ni": "7 Ga at 2.40 to 2.62 Å, 2 Pt at 2.87 and 2.90 Å and 4 Ni (2 at 2.88 and 2 at 2.90 Å)", "Pt": "7 Ga (4 at 2.50 and 3 at 2.65 Å) and 6 Ni (3 at 2.87 and 3 at 2.90 Å)", "Ga1": "6 Ni (3 at 2.41 and 3 at 2.62 Å), 1 Pt at 2.50 Å and 6 Ga (3 at 2.84 and 3 at 3.04 Å)", "Ga2": "5 Ni at 2.40 to 2.62 Å, 2 Pt at 2.50 and 2.65 Å and 6 Ga (3 at 2.84, 2 at 2.92 and 1 at 3.04 Å)"}, "lowest_mixture_of_other_formulas": [{"formula": "NiGa", "space_group": "P6/mmm", "share_of_atoms": 0.75, "formation_energy_eV_per_atom": -0.402, "structure_is_by_analogy": true}, {"formula": "PtGa", "space_group": "P6_3/mmc", "share_of_atoms": 0.25, "formation_energy_eV_per_atom": -0.708, "structure_is_from": "Alexandria"}], "energy_above_that_mixture_meV_per_atom": 16}, "notes_on_the_results": {"notes": ["The NiGa in the mixture lies 41 meV per atom below a measured form, which is in space group Pm-3m (COD 1523760).", "No lower state came from starting with parallel spins.", "Its electrons could fill whole bands, but these overlap the next by at least 0.87 eV."]}, "run_times": {"relaxation_and_ground_state": ["r²SCAN single point, 5 runs (8 atoms): from 6 s (108 k-points, spin-polarised) to 44 s (864 k-points) on 4 vCPUs, summing to 1.8 min.", "r²SCAN relaxation (8 atoms, 432 k-points, 6 steps): 16 s on 16 vCPUs (AMD EPYC).", "r²SCAN single point with band energies (8 atoms, 432 k-points, bands at 342 k-points): 69 s on 4 vCPUs (Intel Xeon Platinum 8488C).", "r²SCAN single point with density of states (8 atoms, 6×6×6 k-mesh, 12×12×12 k-mesh for the density of states): 30 s on 4 vCPUs (Intel Xeon 6975P-C).", "r²SCAN+SOC single point with density of states (8 atoms, 6×6×6 k-mesh, 12×12×12 k-mesh for the density of states): 46 s on 16 vCPUs (AMD EPYC).", "Together these used 30 vCPU-minutes."]}}